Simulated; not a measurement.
{"formula": "C14H14CdCl2N2O4", "space_group": "P-1", "property": "relaxed structure and formation energy", "method": {"name": "r²SCAN+rVV10", "program": "dft", "known_error": "On molecular and organic crystals with hydrogen in our tests, none with a Hubbard U, it put 14 formation energies 0.1 eV per atom below their measured enthalpies, and made volumes 5% too small, on average. Its competing phases and elements may have used any of our builds. Put on one zero, their energies agreed within 0.13 meV per atom in nine of ten, but about one magnetic run in fifty ended in another state."}, "notes": ["The hull is built from a list of measured and predicted phases of these elements, in the same method. Most of those were relaxed by a learned potential and then loosely by DFT, which in a few left the potential's cell as it was.", "The formation energy leaves out zero-point energy, which matters with so much hydrogen, and in our tests those of compounds rich in N–H bonds lay 0.06 to 0.19 eV per atom below their measured enthalpies.", "An organic compound can lie far above the hull and still keep, since its bonds change only over high barriers.", "The groups are judged by their atoms' distances, and leave out bonds to metals.", "A label such as N1 counts that element's sites, in the structure's order.", "The formation energy is relative to N₂ molecules, H₂ molecules, hcp Cd, graphite, O₂ molecules and Cl₂ molecules.", "Our list of phases has no other structure of this formula, so none was compared.", "The gap in r²SCAN+rVV10 is typically 20 to 30% too narrow, by our tests."], "structure": {"cell": {"a": 6.294, "b": 7.398, "c": 17.153, "alpha": 96.33, "beta": 97.12, "gamma": 103.91}, "sites": [["N", "2i", 0.1372, 0.3239, 0.4124], ["N", "2i", 0.2991, 0.8787, 0.3308], ["H", "2i", -0.0253, 0.305, 0.4189], ["H", "2i", 0.074, 0.5292, 0.8344], ["H", "2i", -0.0057, 0.9261, 0.2172], ["H", "2i", 0.0699, 0.0626, 0.0944], ["H", "2i", 0.1577, 0.6358, 0.7062], ["H", "2i", 0.1583, 0.7717, 0.322], ["H", "2i", 0.2287, 0.4186, 0.4595], ["H", "2i", 0.2321, 0.6585, 0.0274], ["H", "2i", 0.238, 0.8839, 0.839], ["H", "2i", 0.3112, 1.0135, 0.7138], ["H", "2i", 0.3758, 0.2837, 0.9597], ["H", "2i", 0.4275, 0.828, 0.3529], ["H", "2i", 0.3833, 0.4586, 0.756], ["H", "2i", 0.4662, 0.5676, 0.6283], ["Cd", "2i", 0.238, 0.0499, 0.4472], ["C", "2i", 0.0118, 0.4023, 0.2823], ["C", "2i", 0.0585, 0.4618, 0.2108], ["C", "2i", 0.1633, 0.9727, 0.2056], ["C", "2i", 0.1825, 0.3894, 0.3399], ["C", "2i", 0.2051, 0.0474, 0.1368], ["C", "2i", 0.2775, 0.5101, 0.1969], ["C", "2i", 0.3385, 0.9529, 0.2597], ["C", "2i", 0.3385, 0.5781, 0.1228], ["C", "2i", 0.4045, 0.9232, 0.8252], ["C", "2i", 0.4016, 0.4398, 0.3262], ["C", "2i", 0.4226, 0.1009, 0.1211], ["C", "2i", 0.4448, 0.9944, 0.7559], ["C", "2i", 0.4475, 0.4995, 0.2553], ["C", "2i", 0.4812, 0.1875, 0.0508], ["O", "2i", 0.1735, 0.599, 0.0735], ["O", "2i", 0.3156, 0.2171, 0.0038], ["O", "2i", 0.3246, 0.7699, 0.9611], ["O", "2i", 0.4671, 0.3875, 0.8893], ["Cl", "2i", 0.1626, 0.172, 0.5891], ["Cl", "2i", 0.3498, 0.7611, 0.515]], "relaxed_in": "r²SCAN+rVV10", "before_relaxation": {"source": "a measured one from the Crystallography Open Database", "space_group": "P-1", "cell": {"a": 6.362, "b": 7.512, "c": 17.258, "alpha": 94.55, "beta": 96.81, "gamma": 104.59}, "sites": [["N", "2i", 0.1479, 0.326, 0.4158], ["N", "2i", 0.3015, 0.8939, 0.3348], ["H", "2i", 0.009, 0.306, 0.42], ["H", "2i", 0.031, 0.522, 0.821], ["H", "2i", 0.031, 0.949, 0.223], ["H", "2i", 0.1, 0.068, 0.102], ["H", "2i", 0.119, 0.622, 0.703], ["H", "2i", 0.182, 0.822, 0.329], ["H", "2i", 0.217, 0.399, 0.453], ["H", "2i", 0.232, 0.642, 0.039], ["H", "2i", 0.27, 0.88, 0.835], ["H", "2i", 0.338, 0.991, 0.719], ["H", "2i", 0.362, 0.282, 0.965], ["H", "2i", 0.403, 0.847, 0.352], ["H", "2i", 0.407, 0.459, 0.75], ["H", "2i", 0.483, 0.556, 0.633], ["Cd", "2i", 0.2439, 0.0554, 0.4489], ["C", "2i", 0.0267, 0.409, 0.2875], ["C", "2i", 0.0749, 0.4716, 0.2168], ["C", "2i", 0.1718, 0.985, 0.2097], ["C", "2i", 0.1936, 0.3967, 0.3437], ["C", "2i", 0.2133, 0.0575, 0.1407], ["C", "2i", 0.29, 0.5229, 0.2029], ["C", "2i", 0.3415, 0.9664, 0.2629], ["C", "2i", 0.3493, 0.5906, 0.1284], ["C", "2i", 0.4055, 0.9105, 0.8223], ["C", "2i", 0.4088, 0.4503, 0.3304], ["C", "2i", 0.4266, 0.111, 0.1245], ["C", "2i", 0.4471, 0.9801, 0.7529], ["C", "2i", 0.4543, 0.5126, 0.26], ["C", "2i", 0.4826, 0.1926, 0.0528], ["O", "2i", 0.1878, 0.6061, 0.0798], ["O", "2i", 0.3219, 0.2158, 0.0056], ["O", "2i", 0.3261, 0.7633, 0.9592], ["O", "2i", 0.4586, 0.3713, 0.883], ["Cl", "2i", 0.1549, 0.1542, 0.5872], ["Cl", "2i", 0.351, 0.7652, 0.5143]]}}, "values": {"formation_energy_eV_per_atom": -0.412, "energy_above_hull_meV_per_atom": 154, "cohesive_energy_eV_per_atom": 4.89, "band_gap_eV": 3.13, "gap_is_direct": false, "least_direct_gap_eV": 3.3, "density_g_per_cm3": 2.0, "volume_Å3_per_atom": 10.29, "magnetic_order": "none", "covalent_groups_of_non_metals_per_formula_unit": {"C7H7NO2": 2}, "dimensions_of_bonding": 1, "is_polar": false, "nearest_neighbours_Å": {"H–O": 1.01, "N–H": 1.02, "H–C": 1.08, "C–O": 1.24, "C–C": 1.38, "N–Cd": 2.37, "H–Cl": 2.43, "Cd–Cl": 2.6}, "neighbours": {"N1 and N2": "2 H at 1.02 Å (107 to 108° apart), 1 C at 1.42 Å and 1 Cd at 2.37 to 2.38 Å (C–N–Cd 120 to 125°)", "H1": "1 N at 1.02 Å, facing 1 Cl at 2.43 Å (N–H···Cl 157°)", "H2, H3, H4, H5, H9, H10, H13 and H14": "1 C at 1.08 to 1.09 Å", "H6": "1 N at 1.02 Å, facing 1 Cl at 2.76 Å (N–H···Cl 115°)", "H7 and H12": "1 N at 1.02 Å, facing 1 Cl at 2.50 to 2.65 Å (N–H···Cl 144 to 159°)", "H8 and H11": "1 O at 1.01 Å, facing 1 O at 1.57 to 1.59 Å (O–H···O 174 to 179°)", "Cd": "2 N at 2.37 and 2.38 Å and 4 Cl at 2.60 to 2.73 Å [CdN₂Cl₄ octahedron, angles 82 to 108°]", "C1, C2, C3, C5, C9, C10, C12 and C13": "1 H at 1.08 to 1.09 Å and 2 C at 1.38 to 1.40 Å (C–C–C 120 to 121°)", "C4 and C7": "2 C at 1.39 to 1.40 Å and 1 N at 1.42 Å", "C6 and C11": "3 C at 1.39 to 1.48 Å", "C8 and C14": "2 O at 1.24 to 1.31 Å (124° apart) and 1 C at 1.47 to 1.48 Å", "O1 and O2": "1 H at 1.01 Å and 1 C at 1.31 Å", "O3 and O4": "1 C at 1.24 Å", "Cl1": "2 Cd at 2.61 and 2.64 Å (88° apart)", "Cl2": "2 H at 2.43 and 2.50 Å (bonded to other atoms) and 2 Cd at 2.60 and 2.73 Å (Cd–Cl–Cd 92°)"}, "shortest_distances_of_other_pairs_Å": {"Cd–Cd": 3.66}, "lowest_mixture_of_other_formulas": [{"formula": "C", "share_of_atoms": 0.378}, {"formula": "H2O", "space_group": "R-3", "share_of_atoms": 0.324, "formation_energy_eV_per_atom": -1.067, "structure_is_from": "the Materials Project"}, {"formula": "Cd(NH3)2Cl2", "space_group": "C2/m", "share_of_atoms": 0.297, "formation_energy_eV_per_atom": -0.738, "structure_is_from": "the Materials Project"}], "energy_above_that_mixture_meV_per_atom": 154}, "measured": ["Measured at 295 K: a = 6.362 Å, b = 7.512 Å, c = 17.258 Å, α = 94.55°, β = 96.81° and γ = 104.59° (Acta Crystallographica C, 1996; COD 2005400). The relaxed volume is 3.3% smaller. In the measured cell, the relaxed fractional coordinates put every atom but H within 0.16 Å of its measured place, and every H within 0.38 Å. A measured place of H is often rough, above all where it was found with X-rays, which hardly see H and put it too near the atom that it is bonded to."], "notes_on_the_results": {"notes": ["DFT reaches this structure both by itself and after a learned potential has taken the relaxation's first steps. No distortion of lower symmetry was looked for, except any that an order of spins or orbitals brings, so the crystal may be unstable against one.", "Through its 2 N and 4 Cl, Cd shares edges with 2 Cd. That count leaves out C and O.", "The strongest bonds, judged by their lengths, form chains, and the shortest contact between those is H–O at 1.57 Å. Between atoms other than H it is O–O at 2.58 Å.", "No moments survive from a start with parallel spins.", "The band gap is indirect, from the zone-boundary point k = (0, 0.5, 0) to the zone-boundary point k = (0, 0, 0.5). The least direct gap lies at a point near k = (0.07, −0.37, 0.2). Here k is in the reciprocal axes of the conventional cell."]}, "run_times": {"relaxation_and_ground_state": ["The learned potential PET-MAD, first guess at the structure, which DFT may not use (74 atoms): 54 s on 4 vCPUs (AMD EPYC).", "r²SCAN+rVV10 single point, 2 runs (74 atoms, 12 k-points, spin-polarised): 18 to 21 s each on 16 vCPUs (AMD EPYC).", "r²SCAN+rVV10 relaxation, 3 runs (74 atoms): from 30 s (50 k-points, 2 steps) to 46 s (12 k-points, 11 steps) on 16 vCPUs (AMD EPYC), summing to 1.8 min.", "r²SCAN+rVV10 single point with band energies, 3 runs (74 atoms, 18 k-points): from 19 s (bands at 15 k-points) to 42 s (bands at 75 k-points) on 16 vCPUs (AMD EPYC), summing to 91 s.", "Together these used 67 vCPU-minutes."]}}